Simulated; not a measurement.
{"formula": "Pr2SbO5F", "space_group": "P2_1/c", "property": "relaxed structure and formation energy", "method": {"name": "r²SCAN", "program": "our DFT code", "known_error": "On compounds of trivalent lanthanides with 4f in the core in our tests, it missed measured volumes by 1.5% and five formation enthalpies by 0.1 eV per atom on average. Its competing phases and elements may have used any of our builds. Put on one zero, their energies agreed within 0.13 meV per atom in nine of ten, but about one magnetic run in fifty ended in another state."}, "notes": ["The values with spin–orbit coupling rest on a further run, with no atom moved. All the others leave it out.", "The hull is built from a list of measured and predicted phases of these elements, in the same method. Most of those were relaxed by a learned potential and then loosely by DFT, which in a few left the potential's cell as it was.", "A label such as Pr1 counts that element's sites, in the structure's order.", "Pr is calculated as trivalent, with its 4f electrons held in the core, so their moment and levels are left out. Its PAW file is pslibrary's, regenerated with an added f projector that was set by agreement with VASP.", "Holding 4f in the core leaves false steps in formation energy from one lanthanide to the next. In our tests against measurement, and relative to La₂O₃, the sesquioxides in plain r²SCAN are bound too weakly by 0.4 eV for each Pr, 0.25 for Nd and 0.1 for Sm, and too strongly by up to 0.1 for Tb to Er and 0.2 for Tm. Gd's and Lu's, with 4f in the valence, are 0.15 and 0.2 too weak on that scale. The steps are smaller in alloys. The energy above the hull mostly cancels these steps. A frozen 4f shell overstates the lanthanides' contraction. In our r²SCAN tests against measured cells, insulators' volumes were typically 2% too large with Pr or Nd and 1 to 2% too small with Dy to Tm, against 0.5% too large with Y, La or Lu. Pr's filled 4f level can really lie above the anions' bands, and narrow the gap greatly. Pr₂O₃'s measured optical gap is 3.9 eV (quoted by Boust et al., arXiv:2110.00400), while in our test HSE06 gave 5.3 with Pr's 4f shell frozen.", "The gap in r²SCAN is usually too narrow, unless a real 4f level lies inside it.", "Its values with spin–orbit coupling are our DFT code's without it, plus the changes that VASP finds in r²SCAN, since our DFT code can't add it with our PAW files that hold 4f electrons in the core."], "values": {"formation_energy_eV_per_atom": -3.061, "energy_above_hull_meV_per_atom": 0, "band_gap_eV": 4.56, "gap_is_direct": false, "least_direct_gap_eV": 4.61, "density_g_per_cm3": 7.04, "volume_Å3_per_atom": 13.18, "magnetic_order_without_4f_moments": "none", "formation_energy_with_spin_orbit_eV_per_atom": -3.052, "band_gap_with_spin_orbit_eV": 4.56, "least_direct_gap_with_spin_orbit_eV": 4.61, "dimensions_of_bonding": 3, "is_polar": false, "nearest_neighbours_Å": {"Sb–O": 1.94, "Pr–O": 2.42, "Pr–F": 2.46}, "neighbours": {"Pr1": "2 F at 2.46 and 2.70 Å and 7 O at 2.46 to 2.70 Å [1 more O at 3.17 Å]", "Pr2": "6 O at 2.42 to 2.50 Å and 2 F at 2.46 and 2.65 Å [2 more O at 3.17 to 3.25 Å]", "Sb": "6 O at 1.94 to 2.07 Å [SbO₆ octahedron, angles 79 to 107°]", "O1, O2 and O4": "1 Sb at 1.95 to 1.98 Å and 3 Pr at 2.42 to 2.70 Å", "O3": "1 Sb at 1.94 Å and 2 Pr at 2.46 and 2.50 Å", "O5": "2 Sb at 2.05 and 2.07 Å (101° apart) and 2 Pr at 2.50 and 2.51 Å", "F": "4 Pr (2 at 2.46, 1 at 2.65 and 1 at 2.70 Å)"}, "shortest_distances_of_other_pairs_Å": {"Sb–Sb": 3.18, "Pr–Sb": 3.32, "Pr–Pr": 3.68}, "lowest_mixture_of_other_formulas": [{"formula": "PrSbO4", "space_group": "P2_1/c", "share_of_atoms": 0.667, "formation_energy_eV_per_atom": -2.529, "structure_is_from": "the Materials Project"}, {"formula": "PrOF", "space_group": "R-3m", "share_of_atoms": 0.333, "formation_energy_eV_per_atom": -4.044, "structure_is_from": "the Materials Project"}], "energy_above_that_mixture_meV_per_atom": -27}, "structure": {"cell": {"a": 7.041, "b": 6.637, "c": 11.98, "beta": 122.08}, "sites": [["Pr", "4e", 0.0302, 0.2194, 0.4116], ["Pr", "4e", 0.4106, 0.0909, 0.2856], ["Sb", "4e", 0.2891, 0.6465, 0.4278], ["O", "4e", 0.0126, 0.0688, 0.2129], ["O", "4e", 0.2295, 0.5479, 0.5622], ["O", "4e", 0.2719, 0.5809, 0.9793], ["O", "4e", 0.35, 0.7341, 0.292], ["O", "4e", 0.3772, 0.1504, 0.9264], ["F", "4e", 0.2206, 0.1163, 0.6441]], "relaxed_in": "r²SCAN", "before_relaxation": {"source": "a calculated one from the Materials Project", "space_group": "P2_1", "cell": {"a": 7.105, "b": 6.692, "c": 10.237, "beta": 93.61}, "sites": [["Pr", "2a", 0.1228, 0, 0.0346], ["Pr", "2a", 0.1305, 0.8096, 0.6614], ["Pr", "2a", 0.3723, 0.1805, 0.465], ["Pr", "2a", 0.3727, 0.3701, 0.8392], ["Sb", "2a", 0.1128, 0.7406, 0.3226], ["Sb", "2a", 0.3904, 0.4439, 0.1784], ["O", "2a", 0.0482, 0.1603, 0.5356], ["O", "2a", 0.0558, 0.0182, 0.2724], ["O", "2a", 0.0828, 0.1481, 0.8136], ["O", "2a", 0.194, 0.3549, 0.0416], ["O", "2a", 0.1995, 0.4413, 0.3236], ["O", "2a", 0.3002, 0.7426, 0.175], ["O", "2a", 0.3095, 0.8247, 0.4614], ["O", "2a", 0.4154, 0.0469, 0.688], ["O", "2a", 0.4477, 0.0222, 0.9639], ["O", "2a", 0.4651, 0.1732, 0.233], ["F", "2a", 0.1686, 0.7079, 0.8931], ["F", "2a", 0.3243, 0.469, 0.6078]]}}, "notes_on_the_results": {"notes": ["DFT reaches this structure both by itself and after a learned potential has taken the relaxation's first steps. No distortion of lower symmetry was looked for, except any that an order of spins or orbitals brings, so the crystal may be unstable against one.", "The crystal's relaxation began in space group P2_1 with 36 atoms in the primitive cell, and ended within 0.03 Å of the higher symmetry of space group P2_1/c.", "Through its 7 O and 2 F, Pr1 shares faces with 1 Pr and 1 Sb, edges with 6 Pr and 1 Sb, and corners with 3 Pr and 3 Sb. Through its 6 O and 2 F, Pr2 shares a face with 1 Pr, edges with 6 Pr and 1 Sb, and corners with 1 Pr and 5 Sb. Through its 6 O, Sb shares a face with 1 Pr, edges with 2 Pr and 1 Sb, and corners with 8 Pr.", "The formation energy is relative to double hcp Pr, rhombohedral Sb, O₂ molecules and F₂ molecules.", "No other structure of this formula was found to lie lower.", "No moments survive from a start with parallel spins.", "The band gap is indirect, from the zone-boundary point k = (0, 0.5, 0) to Γ. The least direct gap lies at Γ. Here k is in the reciprocal axes of the conventional cell.", "In VASP's r²SCAN, the gap with spin–orbit coupling is 4.54 eV, against 4.55 eV without it."]}, "run_times": {"relaxation_and_ground_state": ["The learned potential PET-OMat, first guess at the structure, which DFT may not use (36 atoms): 15 s on 4 vCPUs (AMD EPYC).", "Our DFT code, r²SCAN single point, 2 runs (36 atoms, 24 k-points, spin-polarised): 20 to 21 s each on 16 vCPUs (AMD EPYC).", "Our DFT code, r²SCAN relaxation, 4 runs (36 atoms): from 25 s (18 k-points, 6 steps) to 40 s (24 k-points, 8 steps) on 16 vCPUs (AMD EPYC), summing to 2.3 min.", "Our DFT code, r²SCAN single point with band energies, 2 runs (36 atoms, 24 k-points): 20 s (bands at 20 k-points) and 40 s (bands at 73 k-points) on 16 vCPUs (AMD EPYC)."]}}